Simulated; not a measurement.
{"formula": "Cr3MnIr12", "space_group": "P4/mmm", "property": "Mössbauer parameters", "of": {"nucleus": "193Ir"}, "method": {"name": "r²SCAN", "program": "dft", "known_error": "These runs use the DFT code's usual PAW data, as the ground state did."}, "notes": ["The hyperfine field rests on the calculated magnetic order, leaves out its orbital and dipolar parts, which can be as large, and isn't given as a value. It has hardly been tested at this nucleus, and may be several times off.", "Spin–orbit coupling is left out, which can move the gradients at and beside Ir. In our tests it moved some heavy elements' by next to nothing, and Bi's in Bi₂Se₃ by over half.", "The gradients are those of the magnetic state, whose order, uneven filling of the orbitals or slight distortion can give a site a gradient or an asymmetry that the structure's symmetry forbids.", "The remaining notes are on the crystal's structure and ground state.", "r²SCAN puts the magnetic metals Cr, Fe and Co too low in energy beside many of their compounds, so one that has been made can seem unstable, most of all where that element is among its competing phases.", "r²SCAN can give a metal moments that are too large, or that the real one lacks, and can choose the wrong order."], "caution": "Some of these results are doubtful; see the notes after them.", "structure": {"cell": {"a": 3.806, "c": 15.241}, "sites": [["Cr", "1a", 0, 0, 0], ["Cr", "2g", 0, 0, 0.2516], ["Mn", "1b", 0, 0, 0.5], ["Ir", "1c", 0.5, 0.5, 0], ["Ir", "1d", 0.5, 0.5, 0.5], ["Ir", "2h", 0.5, 0.5, 0.249], ["Ir", "4i", 0, 0.5, 0.1245], ["Ir", "4i", 0, 0.5, 0.3728]], "relaxed_in": "r²SCAN", "starting_structure": "a calculated one from the Alexandria database"}, "values": {"sites": {"Ir1": {"isomer_shift_mm_per_s": 0.69, "quadrupole_splitting_mm_per_s": -0.58, "Vzz_1e21_V_per_m2": -3.75, "asymmetry": 0, "Vzz_axis": "along c", "contact_hyperfine_field_T": null}, "Ir2": {"isomer_shift_mm_per_s": 0.4, "quadrupole_splitting_mm_per_s": -0.73, "Vzz_1e21_V_per_m2": -4.76, "asymmetry": 0, "Vzz_axis": "along c", "contact_hyperfine_field_T": null}, "Ir3": {"isomer_shift_mm_per_s": 0.69, "quadrupole_splitting_mm_per_s": -0.78, "Vzz_1e21_V_per_m2": -5.07, "asymmetry": 0, "Vzz_axis": "along c", "contact_hyperfine_field_T": null}, "Ir4": {"isomer_shift_mm_per_s": 0.65, "quadrupole_splitting_mm_per_s": -0.66, "Vzz_1e21_V_per_m2": -4.25, "asymmetry": 0.05, "Vzz_axis": "at right angles to c", "contact_hyperfine_field_T": null}, "Ir5": {"isomer_shift_mm_per_s": 0.6, "quadrupole_splitting_mm_per_s": -0.82, "Vzz_1e21_V_per_m2": -5.32, "asymmetry": 0.07, "Vzz_axis": "at right angles to c", "contact_hyperfine_field_T": null}}, "mean_isomer_shift_mm_per_s": 0.62}, "ground_state": {"method": "r²SCAN", "program": "dft", "energy_above_hull_meV_per_atom": 1, "magnetic_order": "ferromagnetic"}, "notes_on_the_results": {"notes": ["The parameters are for atoms at rest. Velocities are for the γ ray of 73 keV. The splitting has the sign of eQVzz, for the ground level's tabulated quadrupole moment Q of +751 mb (Stone, IAEA, INDC(NDS)-0833, 2021). A site's number counts its element's sites in the structure's order.", "At Ir1, a coarser mesh of k-points changes the quadrupole splitting by 0.05 mm/s.", "At Ir1 the calculation gives a contact hyperfine field of −48.5 T, counted as positive along the crystal's net spin moment.", "At Ir2, a coarser mesh of k-points changes the quadrupole splitting by 0.09 mm/s.", "At Ir2 the calculation gives a contact hyperfine field of −70.6 T, counted as positive along the crystal's net spin moment.", "At Ir3, a coarser mesh of k-points changes the quadrupole splitting by 0.06 mm/s.", "At Ir3 the calculation gives a contact hyperfine field of −51.2 T, counted as positive along the crystal's net spin moment.", "At Ir4 the calculation gives a contact hyperfine field of −47.2 T, counted as positive along the crystal's net spin moment.", "At Ir5 the calculation gives a contact hyperfine field of −57.4 T, counted as positive along the crystal's net spin moment.", "By Löwdin's projections in the DFT code, Ir2's d orbitals hold 7.93 electrons, and dxy + dx²−y² − (dxz + dyz)/2 − dz² is +0.09, with z along the axis of Vzz; Ir3's d orbitals hold 7.86 electrons, and dxy + dx²−y² − (dxz + dyz)/2 − dz² is +0.05, with z along the axis of Vzz; Ir5's d orbitals hold 7.89 electrons, and dxy + dx²−y² − (dxz + dyz)/2 − dz² is +0.06, with z along the axis of Vzz. These counts move charge from anions to cations, so they compare only between sites with like neighbours, and to about 0.03 electron. A positive imbalance makes Vzz more positive, but uneven p orbitals, which aren't counted, often outweigh it.", "The isomer shift is against Ir metal, from the density at the nucleus by a straight line that is fitted to the measured shifts of 7 sites. So few sites make the known error itself unsure, and five of them are complex ions, which we calculated in salts of our own choice."]}, "run_times": {"this_property": ["r²SCAN single point with electric field gradients (16 atoms, 864 k-points, spin-polarised): 70 s on 16 vCPUs (Intel Xeon).", "r²SCAN single point with electric field gradients on a coarser k-mesh as a check (16 atoms, 392 k-points, spin-polarised): 6.0 min on 4 vCPUs (Intel Xeon).", "r²SCAN single point (16 atoms, 972 k-points, spin-polarised): 70 s on 16 vCPUs (AMD EPYC).", "Together these used 61 vCPU-minutes."]}}